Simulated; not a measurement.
{"formula": "CaC2", "space_group": "I4/mmm", "property": "point defect", "of": {"defect": "Al on C's site"}, "method": {"name": "DD-RSH-CAM supercell at one k-point, with the atoms held where r²SCAN left them after a search in PBEsol, and corrected for its size", "program": "VASP 6.6.1, with our DFT code for the band gap and the permittivities, and pydefect 0.10.1 for the correction", "known_error": "Four deep acceptors' levels were 0.4 to 1.2 eV deeper than measured."}, "notes": ["Charges from +3 to −1 were calculated, in a supercell of 48 atoms whose images lie 10.0 Å apart. There, at one mean-value k-point, away from Γ, VASP relaxed 15 defect structures with PBEsol, and then, with r²SCAN, the best at each charge that the defect held. A relaxation stops, often at its first step in the second functional, once it is predicted to gain under 4 meV more in the first or 8 meV in the second, and that gain is counted. One that runs out of steps may have up to 50 meV left. The size correction (after Kumagai and Oba) uses a static permittivity of 7.4 to 10.3 by axis.", "Only the nearest neighbours are listed, so longer bonds may be left out.", "The remaining notes are on the crystal's structure and ground state.", "The gap in r²SCAN is typically 20 to 30% too narrow, by our tests."], "caution": "Some of these results are doubtful; see the notes after them.", "structure": {"cell": {"a": 3.866, "c": 6.393}, "sites": [["Ca", "2a", 0, 0, 0], ["C", "4e", 0, 0, 0.4021]], "relaxed_in": "r²SCAN", "starting_structure": "a calculated one from the Materials Project"}, "values": {"host_band_gap_eV": 3.93, "stable_charges": null, "transition_levels": [{"charges": "+3/+1", "above_valence_band_eV": null, "below_conduction_band_eV": null}, {"charges": "+1/0", "above_valence_band_eV": null, "below_conduction_band_eV": null}]}, "ground_state": {"method": "r²SCAN", "program": "our DFT code", "energy_above_hull_meV_per_atom": 94, "magnetic_order": "none"}, "notes_on_the_results": {"notes": ["VASP then ran DD-RSH-CAM on two of the defect's structures and on the perfect cell, with the atoms held. Those are the states that were stable in r²SCAN or might become so, and the hybrid hasn't tested any other charge. The valence-band top is the perfect cell's highest level, moved by r²SCAN's step from its k-point to the true top, and the gap of 3.9 eV is DD-RSH-CAM's by our DFT code. DD-RSH-CAM's share of exact exchange falls from 100% at short range to 27% at long range, which is the inverse of the crystal's electronic permittivity, and is half way between at 0.4 Å.", "As the Fermi level rises through the gap, the defect's charge seems to go from +3 to +1, then 0. (+3/+1) isn't settled: at a charge of +2, its electron might trap itself in so polar a crystal, and no distortion that would trap it was calculated. Whatever that state's energy, the charges +3 and +1 cross 3.64 eV above the valence-band top and 0.28 eV below the conduction-band bottom. The charge of +1 may not be stable at all, since the state at a charge of +2 may lie lower. (+1/0) is shallow: no deeper state of its electron was found, and a hydrogen-like model with a calculated band mass of 0.45 free-electron masses binds it by roughly 0.072 eV. No negative state was found to be stable in the gap.", "Counting from the valence-band top, the study from r²SCAN's energies, in HSE06's gap of 2.6 eV, has (+3/+2) not settled; (+2/+1) not settled; (+1/0) not settled. Not all of that study's levels are settled.", "At a charge of +1, it has 4 C at 1.86 to 2.04 Å, where C had 1 C at 1.25 Å, and lies 1.2 Å off the site, and 3 C atoms have moved 0.7 to 0.9 Å towards the defect's site. At a charge of +3, it has 4 C at 1.90 to 2.00 Å, where C had 1 C at 1.25 Å, and lies 1.6 Å off the site, and one C atom has moved 1.9 Å off its site.", "At a charge of +1, DD-RSH-CAM leaves a force of 1.1 eV/Å, net of any in the perfect cell, on an atom, so that state might gain up to some tenths of an eV by relaxing.", "At a charge of +3 and +1 at least one starting structure didn't settle, or rearranged the whole cell, and is left out.", "Another form of this crystal is 4 meV per atom lower, so this one may be unstable to a distortion that this supercell can't hold."]}, "run_times": {"this_property": ["Our DFT code, r²SCAN DFPT permittivity and Born charges with their ground state (3 atoms, 7×7×7 k-mesh, further k-points of its own for the field's response): 9 s on 4 vCPUs (AMD EPYC).", "Our DFT code, RPA@r²SCAN dielectric matrix at one q-point with its ground state (3 atoms, 2×2×2 k-mesh, 429 empty bands, 150 eV screening cutoff): 2 s on 4 vCPUs (Intel Xeon).", "Our DFT code, DD-RSH-CAM single point (3 atoms, 6×6×6 k-mesh): 9 s on 16 vCPUs (AMD EPYC).", "Our DFT code, DD-RSH-CAM's screened stand-in single point with band energies (3 atoms, 6×6×6 k-mesh, bands at 3 k-points): 14 s on 16 vCPUs (AMD EPYC).", "Our DFT code, r²SCAN single point (3 atoms, 200 k-points): 4 s on 4 vCPUs (AMD EPYC).", "Our DFT code, HSE06 single point with band energies (3 atoms, 6×6×6 k-mesh, bands at 3 k-points): 11 s on 16 vCPUs (AMD EPYC).", "Our DFT code, r²SCAN single point with band energies (3 atoms, 432 k-points, bands at 4 k-points): 4 s on 4 vCPUs (AMD EPYC).", "Our DFT code, r²SCAN DFPT Γ-point phonons, permittivity and Born charges with their ground state (3 atoms, 7×7×7 k-mesh, further k-points of its own for the field's response): 14 s on 4 vCPUs (AMD EPYC).", "pydefect, finite-size charge corrections, 22 runs: 2 to 3 s each on 4 vCPUs (AMD EPYC), summing to 55 s.", "Its runs, timed or not, include those on the perfect crystal, and the semilocal search for the defect's structures."]}}